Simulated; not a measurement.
{"formula": "GdPd", "space_group": "Cmcm", "property": "relaxed structure and ground state", "method": {"name": "optB88-vdW", "program": "VASP 6.6.1", "in_general": "The crystal is relaxed with density functional theory in VASP, a plane-wave PAW code, using optB88-vdW, a nonlocal van der Waals functional, with spin. DFT starts from a learned potential's guess (PET-MAD or PET-OMat) where that lies near the starting structure, and from the starting structure too where the guess goes far. A few collinear magnetic orders are tried wherever a moment survives, and the relaxation keeps the starting symmetry unless such an order lowers it. All this is at 0 K, for perfectly ordered crystals, without zero-point energy, spin–orbit coupling or a Hubbard U. VASP gives the energies, forces and stresses, and our own optimiser moves the atoms and the cell, with the stress corrected for the finite cutoff."}, "caution": "Some of these results are doubtful; see the notes after them.", "structure": {"cell": {"a": 3.786, "b": 10.722, "c": 4.532}, "sites": [["Gd", "4c", 0, 0.137, 0.25], ["Pd", "4c", 0, 0.4119, 0.25]], "relaxed_in": "optB88-vdW", "starting_structure": "a measured one from the Crystallography Open Database", "before_relaxation": {"space_group": "Cmcm", "cell": {"a": 3.736, "b": 10.55, "c": 4.548}, "sites": [["Gd", "4c", 0, 0.14, 0.25], ["Pd", "4c", 0, 0.415, 0.25]]}}, "values": {"volume_Å3_per_atom": 23.0, "density_g_per_cm3": 9.52, "formation_energy_eV_per_atom": -0.928, "band_gap_eV": 0.0, "magnetic_order": "antiferromagnetic", "net_spin_moment_μB_per_formula_unit": 0.0, "largest_atomic_spin_moment_μB": 6.96}, "measured": ["Measured at an unlisted temperature: a = 3.736 Å, b = 10.550 Å and c = 4.548 Å (Comptes Rendus Hebdomadaires des Seances de l'Academie des Sciences, Serie B 266, 1483, 1968; COD 1522695). The relaxed volume is 2.6% larger. In the measured cell, the relaxed fractional coordinates put every atom within 0.04 Å of its measured place."], "notes_on_the_results": {"notes": ["Relaxed GdPd: space group Cmcm, 4 atoms in the primitive cell, 23.00 Å³ per atom, 9.52 g/cm³", "Neighbours: Gd has 7 Pd (1 at 2.95, 4 at 3.00 and 2 at 3.07 Å) and 8 Gd (2 at 3.71, 2 at 3.79 and 4 at 3.82 Å). Pd has 7 Gd (1 at 2.95, 4 at 3.00 and 2 at 3.07 Å) and 2 Pd at 2.95 Å.", "Formation energy: −0.928 eV per atom, from hcp Gd (space group P6_3/mmc, antiferromagnetic in optB88-vdW, unlike the real metal) and fcc Pd (space group Fm-3m, ferromagnetic in optB88-vdW, unlike the real metal).", "Magnetism: undecided, since the lowest states are too close to rank with confidence. One has a net moment of 7.1 μB per formula unit, and the results here are for another, which is antiferromagnetic, with no net moment. Spins are opposed in all of the Gd–Gd pairs at 3.71 Å and in all at 3.79 Å. The spins form (110) layers 1.0 to 2.6 Å apart, two up and two down. The moments within atomic spheres, whose radii are about 0.4 of each atom's shortest bond and so grow with it, are Gd ±6.96 μB.", "This is the lowest state found from nine collinear starts. On the structure relaxed from parallel spins, rougher runs with fewer k-points give the states these energies in meV per Gd, by the share of Gd–Gd pairs that are opposed: this order (all at 3.71 Å, all at 3.79 Å, half at 3.82 Å and half at 5.69 Å), −5.5; all at 3.71 Å, none at 3.79 Å, all at 3.82 Å and none at 5.69 Å, −4.2; half at 3.71 Å, all at 3.79 Å, half at 3.82 Å and half at 5.69 Å, −3.1; none at 3.71 Å, none at 3.79 Å, all at 3.82 Å and all at 5.69 Å, −1.2; parallel, 0. With the full k-points, and relaxed only where that promised a gain, this state lies 4.7 meV per Gd below parallel spins. This order promised next to none, so its structure is the one to which the parallel start relaxed. The list leaves out further states, from −0.3 up.", "Band gap (optB88-vdW): none, so it is a metal. The density of states at the Fermi level, averaged over about 0.1 eV, is 0.84 per eV per atom."]}, "run_times": {"this_calculation": ["VASP, optB88-vdW single point, 13 runs (spin-polarised): from 45 s (4 atoms, 48 k-points, light settings) to 21 min (8 atoms, 640 k-points) on 16 vCPUs, summing to 47 min.", "The learned potential PET-OMat, finite-difference Hessian to precondition DFT's relaxation, 3 runs (4 atoms): 8 to 12 s each on 4 vCPUs (Intel Xeon), summing to 30 s.", "VASP, optB88-vdW relaxation, 3 runs (4 atoms, spin-polarised): from 6.3 min (216 k-points, 4 steps) to 16 min (1,200 k-points, 3 steps) on 16 vCPUs, summing to 35 min.", "VASP, optB88-vdW single point with band energies (8 atoms, 640 k-points, bands at 198 k-points, spin-polarised): 22 min on 16 vCPUs (AMD EPYC).", "Together these used 28 vCPU-hours."]}}